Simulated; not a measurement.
{"formula": "C12H6O2S2", "space_group": "P2_1/c", "property": "relaxed structure and formation energy", "method": {"name": "r²SCAN+rVV10", "program": "dft", "known_error": "On molecular and organic crystals with hydrogen in our tests, none with a Hubbard U, it put 14 formation energies 0.1 eV per atom below their measured enthalpies, and made volumes 5% too small, on average. Its competing phases and elements may have used any of our builds. Put on one zero, their energies agreed within 0.13 meV per atom in nine of ten, but about one magnetic run in fifty ended in another state."}, "notes": ["The hull is built from a list of measured and predicted phases of these elements, in the same method. Most of those were relaxed by a learned potential and then loosely by DFT, which in a few left the potential's cell as it was.", "The formation energy leaves out zero-point energy, which matters with so much hydrogen.", "The cohesive energy is relative to free atoms, and not to free molecules.", "An organic compound can lie far above the hull and still keep, since its bonds change only over high barriers.", "The groups are judged by their atoms' distances, and leave out bonds to metals.", "A label such as C1 counts that element's sites, in the structure's order.", "The formation energy is relative to graphite, H₂ molecules, O₂ molecules and orthorhombic S₈.", "Our list of phases has no other structure of this formula, so none was compared."], "caution": "Some of these results are doubtful; see the notes after them.", "values": {"formation_energy_eV_per_atom": 0.01, "energy_above_hull_meV_per_atom": 330, "cohesive_energy_eV_per_atom": 5.37, "band_gap_eV": 1.96, "gap_is_direct": false, "least_direct_gap_eV": 2.02, "density_g_per_cm3": 1.7, "volume_Å3_per_atom": 10.95, "magnetic_order": "none", "covalent_groups_of_non_metals_per_formula_unit": {"C12H6O2S2": 1}, "dimensions_of_bonding": 0, "is_polar": false, "nearest_neighbours_Å": {"C–H": 1.08, "C–C": 1.36, "C–O": 1.36, "C–S": 1.71}, "neighbours": {"C1 and C3": "2 C at 1.38 to 1.43 Å (107 to 129° apart) and 1 S at 1.71 to 1.76 Å", "C2 and C5": "1 H at 1.08 Å and 2 C at 1.36 to 1.42 Å (C–C–C 105 to 110°)", "C4": "1 O at 1.36 Å and 2 C at 1.38 and 1.40 Å", "C6": "1 H at 1.08 Å, 1 C at 1.36 Å and 1 O at 1.38 Å (C–C–O 112°)", "H1, H2 and H3": "1 C at 1.08 Å", "O": "2 C at 1.36 and 1.38 Å (106° apart)", "S": "2 C at 1.71 and 1.76 Å (92° apart)"}, "lowest_mixture_of_other_formulas": [{"formula": "C", "share_of_atoms": 0.523}, {"formula": "H2O", "space_group": "R-3", "share_of_atoms": 0.273, "formation_energy_eV_per_atom": -1.067, "structure_is_from": "the Materials Project"}, {"formula": "CH4", "space_group": "I-43m", "share_of_atoms": 0.114, "formation_energy_eV_per_atom": -0.258, "structure_is_from": "the Materials Project"}, {"formula": "S", "share_of_atoms": 0.091}], "energy_above_that_mixture_meV_per_atom": 330}, "measured": ["Measured at 95 K: a = 12.951 Å, b = 3.840 Å, c = 10.682 Å and β = 111.16° (Journal of Organic Chemistry, 2012; COD 4027608). The relaxed volume is 2.8% smaller. In the measured cell, the relaxed fractional coordinates put every atom but H within 0.03 Å of its measured place, and every H within 0.23 Å. A measured place of H is often rough, above all where it was found with X-rays, which hardly see H and put it too near the atom that it is bonded to.", "Measured: volume 11.26 Å³/atom (95 K, diffraction)."], "structure": {"cell": {"a": 12.887, "b": 3.797, "c": 10.56, "beta": 111.18}, "sites": [["C", "4e", 0.058, 0.0184, 0.0116], ["C", "4e", 0.1486, 0.5888, 0.6231], ["C", "4e", 0.2362, 0.1551, 0.9812], ["C", "4e", 0.2473, 0.5071, 0.6026], ["C", "4e", 0.3454, 0.2149, 0.9824], ["C", "4e", 0.4147, 0.0842, 0.1037], ["H", "4e", 0.1418, 0.7263, 0.7096], ["H", "4e", 0.3707, 0.1601, 0.4064], ["H", "4e", 0.5039, 0.0725, 0.1512], ["O", "4e", 0.3566, 0.5526, 0.6794], ["S", "4e", 0.0981, 0.2132, 0.8856]], "relaxed_in": "r²SCAN+rVV10", "before_relaxation": {"source": "a measured one from the Crystallography Open Database", "space_group": "P2_1/c", "cell": {"a": 12.951, "b": 3.84, "c": 10.682, "beta": 111.16}, "sites": [["C", "4e", 0.0585, 0.0183, 0.0118], ["C", "4e", 0.1478, 0.5852, 0.6221], ["C", "4e", 0.2358, 0.1535, 0.9825], ["C", "4e", 0.2465, 0.5039, 0.6016], ["C", "4e", 0.3453, 0.215, 0.9839], ["C", "4e", 0.4133, 0.0901, 0.1033], ["H", "4e", 0.1434, 0.6944, 0.6998], ["H", "4e", 0.3656, 0.1794, 0.4157], ["H", "4e", 0.4918, 0.0946, 0.1319], ["O", "4e", 0.356, 0.5455, 0.6796], ["S", "4e", 0.0979, 0.209, 0.8865]]}}, "notes_on_the_results": {"notes": ["DFT reaches this structure both by itself and after a learned potential has taken the relaxation's first steps. No distortion of lower symmetry was looked for, except any that an order of spins or orbitals brings, so the crystal may be unstable against one.", "The strongest bonds, judged by their lengths, form separate C₁₂H₆O₂S₂ groups, and the shortest contact between those is H–O at 2.47 Å. Between atoms other than H it is C–O at 3.31 Å.", "No moments survive from a start with parallel spins.", "The band gap is indirect, from the zone-boundary point k = (0.5, 0, 0) to a point near k = (0.47, 0.43, 0.02). The least direct gap lies at the zone-boundary point k = (0.5, 0, 0). Here k is in the reciprocal axes of the conventional cell.", "In our tests on crystals of molecules, so narrow a gap in r²SCAN+rVV10 was typically 25 to 40% narrower than HSE06's, which may itself be too narrow."]}, "run_times": {"relaxation_and_ground_state": ["The learned potential PET-MAD, first guess at the structure, which DFT may not use (44 atoms): 30 s on 4 vCPUs (AMD EPYC).", "r²SCAN+rVV10 single point, 2 runs (44 atoms, 18 k-points, spin-polarised): 10 to 13 s each on 16 vCPUs (AMD EPYC).", "r²SCAN+rVV10 relaxation, 4 runs (44 atoms): from 10 s (18 k-points, 2 steps) to 24 s (18 k-points, 14 steps) on 16 vCPUs (AMD EPYC), summing to 63 s.", "r²SCAN+rVV10 single point with band energies, 3 runs (44 atoms, 18 k-points): from 7 s (bands at 17 k-points) to 15 s (bands at 70 k-points) on 16 vCPUs (AMD EPYC), summing to 34 s.", "Together these used 34 vCPU-minutes."]}}